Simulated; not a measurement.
{"formula": "Li2In2SiS6", "space_group": "Cc", "property": "the band gap in LAK, TASK, mTASK or HLE17, semilocal stand-ins for a hybrid", "method": {"name": "a meta-GGA made for gaps, starting from the crystal as relaxed in r²SCAN", "program": "VASP 6.6.1", "settings": {"functional": "LAK"}, "run_in": "LAK", "in_general": "Each meta-GGA is self-consistent on the ground state's structure and magnetic order, without spin–orbit coupling. Against measured gaps, our mean signed errors for s–p semiconductors and for insulators over 4.5 eV were: TASK +0.1 and −0.5 eV, mTASK +0.4 and +0.5, LAK −0.2 and −2.4, HLE17 −0.3 and −1.7, and r²SCAN −0.6 and −2.5. All were low for oxides with empty d shells, and TASK averaged −0.7 in oxides and fluorides. VASP gives the levels, and our own scripts find the band edges. Any check in GPAW calls Libxc through a wrapper of our own for LAK and HLE17, and makes some of its PAW files afresh."}, "values": {"band_gap_in_LAK_in_eV": 2.96, "excess_of_the_least_direct_gap_over_the_band_gap_in_LAK_in_eV": 0}, "structure": {"cell": {"a": 12.17, "b": 7.077, "c": 12.15, "beta": 110.04}, "sites": [["Li", "4a", 0, 0.101, 0], ["Li", "4a", 0.2082, 0.2937, 0.6599], ["In", "4a", 0.0218, 0.4022, 0.3093], ["In", "4a", 0.344, 0.0694, 0.0046], ["Si", "4a", 0.2741, 0.2322, 0.2483], ["S", "4a", 0.0159, 0.2545, 0.4916], ["S", "4a", 0.2007, 0.2563, 0.0638], ["S", "4a", 0.2065, 0.0142, 0.7998], ["S", "4a", 0.2259, 0.4768, 0.3226], ["S", "4a", 0.3953, 0.2293, 0.6189], ["S", "4a", 0.4587, 0.2428, 0.3046]], "relaxed_in": "r²SCAN", "starting_structure": "a measured one from the Crystallography Open Database"}, "notes_on_the_results": {"notes": ["Band gap in LAK, by VASP, on the structure that r²SCAN gave: 2.96 eV, direct, at Γ.", "Band gap in r²SCAN itself, by our DFT code in the ground state: 2.65 eV, direct, at Γ."]}, "run_times": {"this_calculation": ["VASP, LAK ground state and band-edge search (22 atoms, 24 k-points): 13 min on 16 vCPUs (AMD EPYC)."]}}